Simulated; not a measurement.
{"formula": "ThIrSi3", "space_group": "I4mm", "property": "optical response and colour of a metal", "method": {"name": "r²SCAN", "program": "dft", "known_error": "In our tests on 21 metals, its reflectance near 633 nm missed the measured one by 4 percentage points in the median, but by 19 to 28 in copper, TiN and AuAl₂, and in an earlier test by 38 in VN."}, "notes": ["The spectrum is that of independent particles, without local fields or spin–orbit coupling. The free electrons' damping isn't calculated, but taken as 0.1 eV. The transitions between bands are smeared by 0.1 eV, and their lifetimes, which would smooth peaks and dips, are left out.", "A reflectance is a flat surface's at normal incidence, and the colour is that of its mirror reflection in daylight. They and ε are means over polarisations. The film is free-standing and has that mean ε, and the sunlight is AM1.5G. The sphere is far smaller than the wavelength, and a value for a range is a mean over photon energy.", "The lowest plasmon is taken as the first energy at which ε₁ rises through zero with an ε₂ under 2, or under 5 if that zero is sharp. The strongest peak of energy loss can lie far higher. Over 8 eV ε₁ often grazes zero, so the plasmon can be many eV wide, and another zero could have counted. Its energy hasn't been tested against measurement."], "structure": {"cell": {"a": 4.269, "c": 9.719}, "sites": [["Th", "2a", 0, 0, 0], ["Ir", "2a", 0, 0, 0.3429], ["Si", "2a", 0, 0, 0.5875], ["Si", "4b", 0, 0.5, 0.234]], "relaxed_in": "r²SCAN", "starting_structure": "a calculated one from the Materials Project"}, "values": {"unscreened_plasma_energy_of_free_electrons_eV": 3.8, "least_unscreened_plasma_energy_over_polarisations_eV": 2.85, "polarisation_of_plasmon_and_onset": "across c", "lowest_plasmon_eV": 17.38, "interband_onset_eV": null, "reflectance_percent": {"450 nm": 49, "550 nm": 51, "633 nm": 51, "650 nm": 51}, "permittivity_at_633_nm": {"ε1": 10, "ε2": 22}, "interband_ε2": {"0.5 eV": 41, "0.75 eV": 26, "1 eV": 22, "1.25 eV": 17, "1.5 eV": 22, "2 eV": 22, "3 eV": 20, "5 eV": 13}, "colour_CIELAB": {"L*": 77, "a*": -1, "b*": 2, "C*": 2}, "sunlight_absorbed_by_an_opaque_piece_percent": 48, "daylight_through_a_10_nm_film_percent": 20, "width_of_hyperbolic_range_eV": 0.0, "absorption_of_a_small_sphere_in_water_um2_per_um3": {"400 to 700 nm": 10, "700 to 1350 nm": 4.9}, "mean_interband_ε2_from_800_to_2500_nm": 24}, "ground_state": {"method": "r²SCAN", "program": "dft", "energy_above_hull_meV_per_atom": 0, "magnetic_order": "none"}, "notes_on_the_results": {"notes": ["The free electrons' plasma energy is 3.80 eV (4.2 across c and 2.8 along c). The plasmon is given for light polarised across c, where the crystal conducts best. That polarisation's ε₁ first rises through zero at 1.06 eV, but with an ε₂ of 24 that is too damped to count as a plasmon. The lowest zero that is sharp, or has little loss, is the plasmon at 17.38 eV.", "Up to 8 eV, the mean ε₂ of the transitions between bands has a local peak of 22 at 2.1 eV. For light polarised across c, the ε₂ of the transitions between bands is already over 1 at 0.3 eV, the lowest energy that is looked at, so no onset is given. A clear window, in which it stays under 1 just above the plasmon, is looked for only where the plasmon lies under 5 eV.", "At 633 nm, depending on the polarisation, it reflects 53% across c and 48% along c, a contrast of 5 points.", "Between 0.5 and 5 eV, a small sphere of it in water absorbs with its most prominent peak at 1.12 eV, where its cross-section for each volume is 5.2 μm² per μm³ and ε is 7.7 + 13i for the polarisation that absorbs most. By 5 eV that cross-section has risen further, to 41. The sphere's plasmon needs ε₁ near −3.5 and a small ε₂.", "From 3.89 eV to 4.41 eV, ε₁ is negative for one polarisation and positive for another, and that is the widest of several such stretches. But to count as hyperbolic it has to be larger in size than ε₂ in both, and no such range is 0.05 eV wide. Within that stretch it comes nearest at 4.19 eV, where ε is −2.5 + 14i across c and 2.8 + 16i along c."]}, "run_times": {"this_property": ["r²SCAN single point with independent-particle optics (5 atoms, 800 k-points, 44 empty bands): 5.9 min on 4 vCPUs (AMD EPYC)."]}}